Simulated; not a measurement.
{"material": "ScCu₂Ga on GaN(000-1)", "family": "contacts to nitride semiconductors", "design": {"semiconductor": "GaN", "face": "(000-1)", "contact": "ScCu2Ga"}, "name": "ScCu₂Ga on GaN(000-1)", "semiconductor": "GaN", "semiconductor_face": "(000-1)", "contact": "ScCu2Ga", "contact_structure": "relaxed from COD 1524876", "contact_space_group": "Fm-3m", "spin": "none, so any magnetic order is left out", "terminating_element": null, "segregated_element": null, "method": "Periodic cells of alternating semiconductor and contact, each with two interfaces and its own orientation of the contact, which takes the strain. The learned potential PET-MAD chose each cell's endings and arrangement. Our DFT code then relaxed all but the semiconductor's middle in r²SCAN (PAW, 480 eV). A barrier joins r²SCAN's Fermi level to the bulk's HSE06 band edges through the electrostatic potential in that middle, with spin–orbit coupling in the valence edge. It is the named face's, and the interface energy is the mean of that face's and the opposite one's. The interface energy is against the bulk semiconductor and the strained contact, whose strain energy is the learned potential's, at the chemical potentials given, and against the pure element for any added atoms. A relaxation has settled once its forces are under 0.12 eV/Å and the next step promises under 0.03 eV, or once they are under 0.35 eV/Å and two steps have gained under 0.03 eV.", "check_against_measurements": {"summary": "This method failed its comparison with measurements on such contacts. Against published electron barriers of 13 contacts on GaN and AlN, it was 1.16 eV off (root mean square), though studies of n-type and p-type layers differ by more than that among themselves. Within one study, the difference between two contacts was 1.00 eV off, which is worse than the 0.42 eV of predicting none. AlGaN₂, BN, most compounds and interface energies are unchecked. That comparison came before the search was made to favour stoichiometric faces, and a rerun of most of its cases was still worse than predicting none. The calculated gaps of GaN and AlN are 3.15 and 5.61 eV, against a measured 3.43 (Liu et al., MRS Proceedings) and 6.02 (Physical Review B 82, 075208, 2010). So these values are this method's, and aren't known to be a real contact's.", "properties": {}}, "notes": ["a negative interface energy may mean that the two crystals gain by reacting, or may come from a free chemical potential's being put in the middle of its range. The barrier is that of the arrangements found, and another search could give a different one", "on this polar face the barrier is rough, as the potential's slope in the semiconductor's middle is followed in a straight line to the face", "every interface is clean and at 0 K; the search lets the outer 3 to 4 Å of each crystal mix, which for a reactive metal can take up most or all of the contact, as that may be only 11 Å thick", "the search is short and can miss the lowest arrangement, and the barriers have no image lowering or band bending", "the k-mesh is shifted to leave out the zone's centre, so states at a band's very edge aren't sampled; a negative barrier means that the Fermi level lies in the band, and its size is rough", "VASP supplied the band edges' small steps from the k-mesh to the true extrema, and the spin–orbit shift", "the search could add or remove outer atoms, so the element that meets the contact needn't be the one that usually ends this face"], "electron_barrier_eV": 0.44, "hole_barrier_eV": 2.71, "hse06_band_gap_eV": 3.15, "interface_energy_J_per_m2": -0.05, "values_are": "means over the cells", "cells_without_a_result": 0, "barrier_standard_error_eV": 0.27, "barrier_standard_error_is": "from the 0.27 eV by which such a contact's cells usually scatter", "chemical_potentials_against_the_elements_eV": {"Ga": -0.65, "N": -0.65, "Sc": -0.49, "Cu": -0.25}, "cells": [{"contact_face": "(111)", "contact_strains_percent": [-2.7, -2.7], "area_angstrom2": 61.6, "formula": "Cu32Ga75N63Sc21", "electron_barrier_eV": 0.44, "hole_barrier_eV": 2.71, "interface_energy_J_per_m2": -0.05, "rough_electron_barrier_at_the_opposite_face_eV": 1.46, "k_mesh": [4, 4, 1], "largest_force_eV_per_angstrom": 0.054, "relaxation_settled": true, "thickest_mixed_layer_angstrom": 0.0, "contact_atoms": 69, "contact_atoms_over_3.6_angstrom_from_the_semiconductors": 51, "structure_from_the_learned_potential": {"lattice_angstrom": [[6.377, 5.523, 0.0], [-7.971, 2.761, 0.0], [3.314, 1.181, 39.944]], "species": ["Cu", "Cu", "Ga", "Ga", "Cu", "Cu", "Ga", "Ga", "Cu", "Cu", "Cu", "Cu", "Sc", "Sc", "Sc", "N", "N", "Ga", "N", "Ga", "Sc", "Ga", "N", "N", "N", "N", "Ga", "Ga", "Ga", "N", "Ga", "Ga", "N", "N", "Ga", "N", "Ga", "N", "N", "N", "Ga", "Ga", "Ga", "Ga", "Ga", "Ga", "Ga", "Ga", "N", "N", "N", "N", "N", "N", "N", "Ga", "Ga", "Ga", "Ga", "Ga", "Ga", "Ga", "N", "N", "N", "N", "N", "N", "N", "Ga", "Ga", "Ga", "Ga", "Ga", "Ga", "Ga", "N", "N", "N", "N", "N", "N", "N", "Ga", "Ga", "Ga", "Ga", "Ga", "Ga", "Ga", "N", "N", "N", "N", "N", "N", "N", "Ga", "Ga", "Ga", "Ga", "Ga", "Ga", "Ga", "N", "N", "N", "N", "N", "N", "N", "Ga", "Ga", "Ga", "Ga", "Ga", "Ga", "Ga", "N", "N", "N", "N", "N", "N", "N", "Ga", "Ga", "Ga", "Ga", "Ga", "Ga", "N", "N", "N", "N", "N", "N", "N", "Sc", "Sc", "Sc", "Sc", "Sc", "Cu", "Cu", "Cu", "Cu", "Cu", "Ga", "Cu", "Ga", "Cu", "Ga", "Ga", "Cu", "Sc", "Sc", "Sc", "Sc", "Cu", "Cu", "Cu", "Cu", "Ga", "Ga", "Ga", "Ga", "Cu", "Cu", "Cu", "Cu", "Sc", "Sc", "Sc", "Sc", "Cu", "Cu", "Cu", "Cu", "Ga", "Ga", "Ga", "Ga", "Cu", "Cu", "Cu", "Cu", "Sc", "Sc", "Sc", "Sc"], "cartesian_positions_angstrom": [[-4.885, 5.1, -15.311], [2.403, 6.687, -14.892], [-0.116, 6.234, -14.407], [4.015, 4.594, -14.372], [-0.703, 3.934, -13.684], [-1.637, 8.073, -13.879], [-3.178, 3.423, -13.993], [0.899, 2.139, -13.633], [-5.567, 2.892, -13.547], [-2.231, 5.701, -13.086], [-2.017, 1.193, -13.151], [-4.692, 5.284, -12.93], [1.784, 5.113, -12.762], [-1.546, 2.886, -11.01], [-1.629, 8.264, -11.056], [-1.599, 0.969, -10.124], [0.091, 3.689, -10.081], [-3.244, 5.532, -10.81], [1.583, 6.259, -10.834], [1.671, 2.745, -10.799], [-4.749, 2.839, -11.053], [3.216, 5.519, -10.257], [-1.628, 6.441, -10.081], [-3.177, 3.708, -10.081], [3.206, 3.659, -9.965], [-6.396, 3.678, -10.126], [-0.223, 5.436, -10.914], [-1.608, 6.449, -8.137], [-3.155, 3.669, -8.159], [3.222, 5.532, -7.582], [-6.378, 3.676, -8.177], [3.211, 3.607, -8.031], [-0.01, 5.512, -7.471], [-4.78, 2.771, -7.503], [1.578, 6.448, -7.852], [-3.149, 5.481, -7.454], [-1.53, 0.959, -8.084], [1.597, 2.735, -7.453], [-1.578, 2.773, -7.461], [-1.582, 8.287, -7.474], [0.031, 3.673, -8.129], [-4.775, 2.777, -5.504], [-3.173, 5.514, -5.489], [-1.572, 2.763, -5.498], [-0.014, 5.498, -5.477], [0.012, -0.012, -5.501], [1.595, 2.748, -5.493], [3.208, 5.519, -5.476], [-6.366, 3.664, -4.878], [3.202, 3.681, -4.898], [-3.18, 3.667, -4.882], [-1.591, 6.434, -4.87], [-1.588, 0.909, -4.888], [0.014, 3.671, -4.863], [1.593, 6.442, -4.916], [-6.377, 3.682, -2.917], [3.188, 3.682, -2.917], [-3.188, 3.682, -2.917], [-1.594, 6.443, -2.917], [-1.594, 0.92, -2.917], [0.0, 3.682, -2.917], [1.594, 6.443, -2.917], [-4.783, 2.761, -2.277], [-3.188, 5.522, -2.277], [-1.594, 2.761, -2.277], [0.0, 5.522, -2.277], [0.0, 0.0, -2.277], [1.594, 2.761, -2.277], [3.188, 5.522, -2.277], [-4.783, 2.761, -0.32], [-3.188, 5.522, -0.32], [-1.594, 2.761, -0.32], [0.0, 5.522, -0.32], [0.0, 0.0, -0.32], [1.594, 2.761, -0.32], [3.188, 5.522, -0.32], [-6.377, 3.682, 0.32], [3.188, 3.682, 0.32], [-3.188, 3.682, 0.32], [-1.594, 6.443, 0.32], [-1.594, 0.92, 0.32], [0.0, 3.682, 0.32], [1.594, 6.443, 0.32], [-6.377, 3.682, 2.277], [3.188, 3.682, 2.277], [-3.188, 3.682, 2.277], [-1.594, 6.443, 2.277], [-1.594, 0.92, 2.277], [0.0, 3.682, 2.277], [1.594, 6.443, 2.277], [-4.783, 2.761, 2.917], [-3.188, 5.522, 2.917], [-1.594, 2.761, 2.917], [0.0, 5.522, 2.917], [0.0, 0.0, 2.917], [1.594, 2.761, 2.917], [3.188, 5.522, 2.917], [-4.781, 2.771, 4.856], [-3.178, 5.525, 4.858], [-1.593, 2.757, 4.855], [-0.01, 5.528, 4.859], [-0.003, -0.002, 4.868], [1.6, 2.763, 4.859], [3.186, 5.533, 4.858], [-6.369, 3.687, 5.483], [3.198, 3.688, 5.517], [-3.179, 3.682, 5.526], [-1.596, 6.434, 5.518], [-1.607, 0.926, 5.501], [-0.002, 3.684, 5.518], [1.584, 6.45, 5.524], [-0.015, 3.689, 7.44], [3.207, 3.686, 7.438], [1.574, 6.472, 7.447], [-3.155, 3.677, 7.45], [-6.44, 3.651, 7.426], [-1.546, 0.876, 7.453], [-1.598, 6.511, 7.478], [6.378, 5.529, 8.057], [1.6, 2.768, 8.04], [-4.774, 2.807, 8.097], [3.149, 5.535, 8.107], [-0.012, 5.524, 8.137], [-3.177, 5.51, 8.145], [-1.573, 2.726, 8.139], [1.596, 2.757, 9.905], [-4.763, 2.966, 9.982], [3.042, 5.539, 9.993], [0.007, 5.525, 10.035], [-3.193, 5.449, 10.047], [-1.475, 2.529, 10.039], [3.181, 3.703, 10.768], [1.434, 6.663, 10.797], [0.06, 3.652, 10.804], [-3.033, 3.598, 10.825], [-6.147, 3.938, 10.978], [-1.943, 0.907, 11.023], [-1.643, 6.248, 11.112], [-0.203, 7.7, 11.892], [4.626, 4.617, 12.032], [-1.447, 4.387, 12.151], [-3.381, 1.845, 12.223], [1.695, 2.763, 12.532], [2.452, 5.035, 13.904], [-0.784, 2.2, 13.886], [-4.739, 3.653, 13.924], [-1.542, 6.387, 14.062], [0.873, 6.856, 14.374], [-3.956, 5.906, 14.724], [4.819, 5.476, 14.656], [-7.126, 3.183, 14.746], [-2.361, 4.04, 14.663], [0.081, 4.543, 14.787], [-3.162, 1.766, 15.065], [1.649, 2.695, 15.358], [-4.718, 3.569, 16.545], [-0.802, 2.227, 16.506], [-1.548, 6.37, 16.613], [2.431, 5.047, 16.533], [0.041, 4.521, 17.64], [-3.965, 5.915, 17.553], [-3.147, 1.774, 17.683], [-7.133, 3.167, 17.605], [-2.353, 4.107, 18.482], [1.636, 2.688, 18.337], [0.797, 6.836, 18.486], [4.847, 5.426, 18.503], [-4.735, 3.576, 19.214], [-0.769, 2.254, 19.121], [-1.536, 6.354, 19.391], [2.4, 5.032, 19.16], [-7.137, 3.265, 20.3], [-3.104, 1.741, 20.27], [-4.074, 5.929, 20.215], [0.124, 4.434, 20.344], [-2.356, 4.134, 21.188], [1.619, 2.68, 21.75], [0.826, 6.856, 21.219], [4.864, 5.406, 21.394], [-4.742, 3.6, 22.002], [-0.793, 2.223, 22.136], [-1.464, 6.359, 22.107], [2.409, 5.002, 22.087], [-7.127, 3.213, 23.036], [-3.149, 1.735, 22.849], [-3.855, 5.973, 22.783], [0.042, 4.389, 23.176], [4.667, 5.439, 24.113], [0.971, 6.804, 23.986], [1.997, 2.851, 24.351], [-2.54, 4.021, 23.848]]}, "structure_relaxed_in_r2scan": {"lattice_angstrom": [[6.377, 5.523, 0.0], [-7.971, 2.761, 0.0], [4.051, 1.95, 39.881]], "species": ["Cu", "Cu", "Ga", "Ga", "Cu", "Cu", "Ga", "Ga", "Cu", "Cu", "Cu", "Cu", "Sc", "Sc", "Sc", "N", "N", "Ga", "N", "Ga", "Sc", "Ga", "N", "N", "N", "N", "Ga", "Ga", "Ga", "N", "Ga", "Ga", "N", "N", "Ga", "N", "Ga", "N", "N", "N", "Ga", "Ga", "Ga", "Ga", "Ga", "Ga", "Ga", "Ga", "N", "N", "N", "N", "N", "N", "N", "Ga", "Ga", "Ga", "Ga", "Ga", "Ga", "Ga", "N", "N", "N", "N", "N", "N", "N", "Ga", "Ga", "Ga", "Ga", "Ga", "Ga", "Ga", "N", "N", "N", "N", "N", "N", "N", "Ga", "Ga", "Ga", "Ga", "Ga", "Ga", "Ga", "N", "N", "N", "N", "N", "N", "N", "Ga", "Ga", "Ga", "Ga", "Ga", "Ga", "Ga", "N", "N", "N", "N", "N", "N", "N", "Ga", "Ga", "Ga", "Ga", "Ga", "Ga", "Ga", "N", "N", "N", "N", "N", "N", "N", "Ga", "Ga", "Ga", "Ga", "Ga", "Ga", "N", "N", "N", "N", "N", "N", "N", "Sc", "Sc", "Sc", "Sc", "Sc", "Cu", "Cu", "Cu", "Cu", "Cu", "Ga", "Cu", "Ga", "Cu", "Ga", "Ga", "Cu", "Sc", "Sc", "Sc", "Sc", "Cu", "Cu", "Cu", "Cu", "Ga", "Ga", "Ga", "Ga", "Cu", "Cu", "Cu", "Cu", "Sc", "Sc", "Sc", "Sc", "Cu", "Cu", "Cu", "Cu", "Ga", "Ga", "Ga", "Ga", "Cu", "Cu", "Cu", "Cu", "Sc", "Sc", "Sc", "Sc"], "cartesian_positions_angstrom": [[-5.581, 4.331, -15.333], [1.608, 5.859, -14.918], [-0.931, 5.24, -14.157], [3.24, 3.879, -14.493], [-1.695, 2.939, -13.908], [-2.461, 7.16, -13.713], [-4.161, 2.6, -14.063], [0.038, 1.163, -13.908], [-6.305, 1.655, -13.047], [-3.285, 4.828, -13.164], [-2.701, 0.647, -13.109], [-5.76, 4.718, -13.002], [1.405, 4.63, -12.609], [-1.526, 2.874, -11.007], [-1.57, 8.309, -10.938], [-1.526, 1.043, -10.044], [0.161, 3.848, -10.253], [-3.175, 5.574, -10.776], [1.688, 6.486, -9.952], [1.748, 2.693, -10.703], [-4.725, 2.779, -10.914], [3.284, 5.63, -10.738], [-1.63, 6.487, -9.995], [-3.102, 3.76, -10.071], [3.26, 3.764, -10.049], [-6.343, 3.686, -9.985], [0.009, 5.82, -10.689], [-1.583, 6.488, -8.067], [-3.143, 3.729, -8.125], [3.254, 5.573, -7.439], [-6.336, 3.708, -8.069], [3.236, 3.742, -8.102], [0.032, 5.564, -7.469], [-4.727, 2.812, -7.436], [1.654, 6.488, -8.049], [-3.166, 5.555, -7.446], [-1.536, 0.982, -8.112], [1.623, 2.818, -7.492], [-1.526, 2.832, -7.497], [-1.56, 8.326, -7.434], [0.06, 3.757, -8.197], [-4.753, 2.789, -5.496], [-3.173, 5.542, -5.503], [-1.56, 2.796, -5.532], [0.019, 5.541, -5.514], [0.02, 0.026, -5.496], [1.61, 2.794, -5.528], [3.221, 5.549, -5.499], [-6.354, 3.712, -4.868], [3.204, 3.703, -4.866], [-3.157, 3.701, -4.864], [-1.576, 6.463, -4.865], [-1.57, 0.956, -4.863], [0.023, 3.706, -4.867], [1.613, 6.462, -4.867], [-6.377, 3.682, -2.917], [3.188, 3.682, -2.917], [-3.188, 3.682, -2.917], [-1.594, 6.443, -2.917], [-1.594, 0.92, -2.917], [0.0, 3.682, -2.917], [1.594, 6.443, -2.917], [-4.783, 2.761, -2.277], [-3.188, 5.522, -2.277], [-1.594, 2.761, -2.277], [0.0, 5.522, -2.277], [0.0, 0.0, -2.277], [1.594, 2.761, -2.277], [3.188, 5.522, -2.277], [-4.783, 2.761, -0.32], [-3.188, 5.522, -0.32], [-1.594, 2.761, -0.32], [0.0, 5.522, -0.32], [0.0, 0.0, -0.32], [1.594, 2.761, -0.32], [3.188, 5.522, -0.32], [-6.377, 3.682, 0.32], [3.188, 3.682, 0.32], [-3.188, 3.682, 0.32], [-1.594, 6.443, 0.32], [-1.594, 0.92, 0.32], [0.0, 3.682, 0.32], [1.594, 6.443, 0.32], [-6.377, 3.682, 2.277], [3.188, 3.682, 2.277], [-3.188, 3.682, 2.277], [-1.594, 6.443, 2.277], [-1.594, 0.92, 2.277], [0.0, 3.682, 2.277], [1.594, 6.443, 2.277], [-4.783, 2.761, 2.917], [-3.188, 5.522, 2.917], [-1.594, 2.761, 2.917], [0.0, 5.522, 2.917], [0.0, 0.0, 2.917], [1.594, 2.761, 2.917], [3.188, 5.522, 2.917], [-4.781, 2.771, 4.863], [-3.177, 5.525, 4.863], [-1.591, 2.756, 4.861], [-0.008, 5.527, 4.863], [-0.001, -0.002, 4.877], [1.601, 2.763, 4.864], [3.186, 5.531, 4.864], [-6.367, 3.691, 5.489], [3.199, 3.688, 5.515], [-3.176, 3.684, 5.515], [-1.594, 6.432, 5.515], [-1.607, 0.924, 5.5], [0.001, 3.686, 5.514], [1.585, 6.45, 5.518], [-0.008, 3.687, 7.449], [3.208, 3.685, 7.451], [1.576, 6.476, 7.454], [-3.152, 3.68, 7.451], [-6.433, 3.66, 7.445], [-1.544, 0.876, 7.462], [-1.594, 6.511, 7.487], [6.383, 5.53, 8.06], [1.602, 2.772, 8.057], [-4.77, 2.811, 8.085], [3.156, 5.538, 8.1], [-0.01, 5.526, 8.133], [-3.17, 5.514, 8.139], [-1.571, 2.725, 8.122], [1.605, 2.763, 9.941], [-4.747, 2.962, 9.986], [3.04, 5.546, 10.002], [-0.006, 5.53, 10.047], [-3.184, 5.461, 10.061], [-1.487, 2.53, 10.039], [3.196, 3.705, 10.741], [1.434, 6.663, 10.757], [0.05, 3.656, 10.778], [-3.02, 3.598, 10.796], [-6.135, 3.931, 10.962], [-1.947, 0.908, 11.024], [-1.643, 6.247, 11.111], [-0.228, 7.733, 11.894], [4.588, 4.636, 12.079], [-1.45, 4.358, 12.154], [-3.432, 1.797, 12.269], [1.723, 2.766, 12.607], [2.491, 5.003, 13.923], [-0.775, 2.164, 13.873], [-4.756, 3.604, 13.95], [-1.566, 6.349, 14.042], [0.867, 6.799, 14.311], [-3.964, 5.872, 14.775], [4.831, 5.453, 14.725], [-7.126, 3.145, 14.78], [-2.378, 3.982, 14.651], [0.088, 4.506, 14.821], [-3.183, 1.714, 15.118], [1.676, 2.659, 15.427], [-4.743, 3.502, 16.589], [-0.816, 2.22, 16.49], [-1.566, 6.303, 16.591], [2.41, 5.0, 16.595], [0.007, 4.484, 17.669], [-3.995, 5.85, 17.604], [-3.158, 1.73, 17.714], [-7.198, 3.116, 17.591], [-2.374, 4.05, 18.564], [1.62, 2.639, 18.372], [0.794, 6.788, 18.495], [4.806, 5.367, 18.552], [-4.755, 3.545, 19.263], [-0.778, 2.192, 19.067], [-1.531, 6.308, 19.328], [2.38, 4.947, 19.242], [-7.188, 3.177, 20.247], [-3.117, 1.705, 20.297], [-4.004, 5.87, 20.269], [0.037, 4.402, 20.339], [-2.377, 4.035, 21.384], [1.603, 2.621, 21.526], [0.782, 6.803, 21.179], [4.816, 5.378, 21.466], [-4.769, 3.541, 22.012], [-0.772, 2.172, 22.19], [-1.516, 6.317, 22.044], [2.366, 4.939, 22.062], [-7.15, 3.082, 22.901], [-3.118, 1.702, 22.87], [-3.847, 5.901, 22.876], [-0.117, 4.416, 23.11], [4.634, 5.402, 24.176], [0.963, 6.765, 23.948], [1.799, 2.724, 24.139], [-2.638, 3.933, 24.112]]}}], "notes_on_the_results": {"known_limit": "This design's search didn't favour stoichiometric faces.", "notes": ["the chemical potentials given are in the middle of the range that the two crystals allow; the search could add or remove atoms at those, as if from a reservoir, and the interface energy includes what that gained; had the two crystals been their only source, with pure elements left over, the same cells would give about 1.0 J/m², or less if those elements reacted in turn"]}, "run_times": ["structure search with the learned potential PET-MAD (191 atoms): 689 s on 16 vCPUs (Intel Xeon).", "r²SCAN relaxation in our DFT code (191 atoms): 902 s on 16 vCPUs (AMD EPYC).", "r²SCAN single point in our DFT code (191 atoms): 3,999 s on 16 vCPUs (Intel Xeon)."]}